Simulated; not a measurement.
{"formula": "AcAlF6", "space_group": "R-3m", "property": "relaxed structure and formation energy", "method": {"name": "r²SCAN", "program": "dft", "known_error": "On oxides and halides in our tests, it missed measured formation enthalpies by 0.07 eV per atom and volumes by 1% on average."}, "notes": ["A learned potential took the relaxation's first steps, and DFT finished it. No distortion of lower symmetry was looked for, except any that an order of spins or orbitals brings, so the crystal may be unstable against one.", "The values with spin–orbit coupling rest on a further run, with no atom moved. All the others leave it out.", "The hull is built from a list of measured and predicted phases of these elements, in the same method. Most of those were relaxed by a learned potential and then loosely by DFT, which in a few left the potential's cell as it was.", "The formation energy is relative to fcc Al, fcc Ac and F₂ molecules.", "Actinium has no stable isotope, so this crystal is radioactive.", "The gap of a halide in r²SCAN is typically 25 to 35% too narrow, by our tests."], "structure": {"cell": {"a": 7.057, "c": 6.803}, "sites": [["Al", "3a", 0, 0, 0], ["Ac", "3b", 0, 0, 0.5], ["F", "18h", 0.1168, 0.8832, 0.1614]], "relaxed_in": "r²SCAN", "before_relaxation": {"source": "a calculated one from the Open Quantum Materials Database", "space_group": "R-3m", "cell": {"a": 6.935, "c": 6.702}, "sites": [["Al", "3a", 0, 0, 0], ["Ac", "3b", 0, 0, 0.5], ["F", "18h", 0.1183, 0.8817, 0.1638]]}}, "values": {"formation_energy_eV_per_atom": -4.224, "energy_above_hull_meV_per_atom": 0, "cohesive_energy_eV_per_atom": 5.77, "band_gap_eV": 8.53, "gap_is_direct": true, "least_direct_gap_eV": 8.53, "density_g_per_cm3": 6.25, "volume_Å3_per_atom": 12.23, "magnetic_order": "none", "formation_energy_with_spin_orbit_eV_per_atom": -4.22, "band_gap_with_spin_orbit_eV": 8.55, "least_direct_gap_with_spin_orbit_eV": 8.55, "dimensions_of_bonding": 3, "is_polar": false, "nearest_neighbours_Å": {"Al–F": 1.8, "Ac–F": 2.65}, "neighbours": {"Al": "6 F at 1.80 Å [AlF₆ octahedron, angles 87 to 93°]", "Ac": "12 F (6 at 2.65 and 6 at 2.71 Å)", "F": "1 Al at 1.80 Å and 2 Ac at 2.65 and 2.71 Å"}, "shortest_distances_of_other_pairs_Å": {"Al–Ac": 3.4}, "lowest_mixture_of_other_formulas": [{"formula": "AcF3", "space_group": "P6_3cm", "share_of_atoms": 0.5, "formation_energy_eV_per_atom": -4.577, "structure_is_by_analogy": true}, {"formula": "AlF3", "space_group": "R-3c", "share_of_atoms": 0.5, "formation_energy_eV_per_atom": -3.87, "structure_is_from": "the Materials Project"}], "energy_above_that_mixture_meV_per_atom": 0}, "notes_on_the_results": {"notes": ["Through its 6 F, Al shares faces with 2 Ac, and corners with 6 Ac. Through its 12 F, Ac shares faces with 2 Al, edges with 6 Ac, and corners with 6 Al.", "Another structure of this formula, one from our own calculations in space group R-3, lies 1 meV per atom below the crystal, which counts as a tie, and has nearly the same volume.", "No moments survive from a start with parallel spins.", "The band gap is direct, at Γ."]}, "run_times": {"relaxation_and_ground_state": ["The learned potential PET-MAD, first guess at the structure, which DFT may not use (8 atoms): 11 s on 4 vCPUs (AMD EPYC).", "r²SCAN single point, 3 runs (8 atoms): from 5 s (80 k-points) to 18 s (432 k-points) on 4 vCPUs (Intel Xeon), summing to 39 s.", "r²SCAN relaxation (8 atoms, 100 k-points, 5 steps): 21 s on 4 vCPUs (Intel Xeon).", "r²SCAN single point with band energies, 2 runs (8 atoms, 100 k-points): 6 s (bands at 3 k-points) and 18 s (bands at 82 k-points) on 4 vCPUs (Intel Xeon).", "r²SCAN+SOC single point with band energies (8 atoms, 80 k-points, bands at 8 k-points): 25 s on 4 vCPUs (Intel Xeon).", "Together these used 8.0 vCPU-minutes."]}}